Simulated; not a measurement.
{"formula": "Sn5TeSe4", "space_group": "I4", "property": "Mössbauer parameters", "of": {"nucleus": "119Sn"}, "method": {"name": "r²SCAN+rVV10", "program": "dft", "known_error": "In our tests its isomer shifts missed 27 measured ones by 0.12 mm/s on average, and its splittings were typically a quarter off, and too large for tin(II)."}, "notes": ["The parameters are for atoms at rest. Velocities are for the γ ray of 23.87 keV. The splitting has the sign of eQVzz, for the excited level's tabulated quadrupole moment Q of −132 mb (Stone, IAEA, INDC(NDS)-0833, 2021). A site's number counts its element's sites in the structure's order.", "The isomer shift is against CaSnO₃ or SnO₂, from the density at the nucleus by a straight line that is fitted to the measured shifts of 27 sites. How well it ranks similar crystals hasn't been tested.", "Spin–orbit coupling is left out, which can move the gradients at and beside Sn and Te. In our tests it moved some heavy elements' by next to nothing, and Bi's in Bi₂Se₃ by over half.", "Where the asymmetry is near 1, the signs and Vzz's axis say little.", "The remaining notes are on the crystal's structure and ground state.", "The ground state's two gaps alone don't show whether spin–orbit coupling has inverted the bands.", "With spin–orbit coupling a gap in r²SCAN+rVV10 is usually too narrow, unless the bands are inverted, so it needn't be nearer the real one than the gap without."], "caution": "The crystal's structure or ground state is in some doubt; see the notes after the results.", "structure": {"cell": {"a": 9.589, "c": 6.144}, "sites": [["Sn", "2a", 0, 0, 0], ["Sn", "8c", 0.1083, 0.3071, 0.5275], ["Te", "2a", 0, 0, 0.489], ["Se", "8c", 0.1074, 0.2948, 0.9859]], "relaxed_in": "r²SCAN+rVV10", "starting_structure": "a calculated one from the Alexandria database"}, "values": {"sites": {"Sn1": {"isomer_shift_mm_per_s": 3.6, "quadrupole_splitting_mm_per_s": 0.6, "Vzz_1e21_V_per_m2": -7.27, "asymmetry": 0, "Vzz_axis": "along c (towards a neighbouring Te)"}, "Sn2": {"isomer_shift_mm_per_s": 3.6, "quadrupole_splitting_mm_per_s": 0.14, "Vzz_1e21_V_per_m2": -1.46, "asymmetry": 0.89, "Vzz_axis": "at 41° to its shortest bond (to Se)"}}, "mean_isomer_shift_mm_per_s": 3.6}, "ground_state": {"method": "r²SCAN+rVV10", "program": "dft", "energy_above_hull_meV_per_atom": 44, "magnetic_order": "none"}, "notes_on_the_results": {"notes": ["By Löwdin's projections, Sn1's valence shell holds 1.87 s and 1.85 p electrons, of which the p orbital along the axis of Vzz holds 0.67 electrons, and the two across it 0.59 each on average; Sn2's valence shell holds 1.88 s and 1.80 p electrons, of which the p orbital along the axis of Vzz holds 0.61 electrons, and the two across it 0.60 each on average. These counts move charge from anions to cations, so they compare only between sites with like neighbours, and to about 0.03 electron. In our tests an imbalance of under 0.2 electron followed the gradient poorly. In a few test crystals an s electron was worth about +3.6 mm/s of shift, and a p electron −0.4.", "The remaining notes are on the crystal's structure and ground state.", "In r²SCAN+rVV10, a gap as narrow as this crystal's is often half the real one, or less."]}, "run_times": {"this_property": ["r²SCAN+rVV10 single point with electric field gradients (10 atoms, 160 k-points): 36 s on 4 vCPUs (AMD EPYC).", "r²SCAN+rVV10 single point (10 atoms, 160 k-points): 45 s on 4 vCPUs (AMD EPYC).", "Together these used 5.4 vCPU-minutes."]}}